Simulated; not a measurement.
{"formula": "BaNi2As2", "space_group": "I4/mmm", "property": "orbital make-up of the electronic states", "method": {"name": "r²SCAN, with Löwdin's projections of the states", "program": "our DFT code", "known_error": "In our tests on 61 crystals, our DFT code and VASP agreed within 0.05 eV on a centre and 1 point on a share nine times in ten, but another choice of orbitals often changes a share by 10 to 60% of itself, and typically moves a centre by 0.1 eV, or by 0.3 for an early metal's d and 0.7 for a metal's p."}, "notes": ["Our DFT code projects the states on free atoms' orbitals, made orthogonal by Löwdin's method, and our own script averages over energy, so counts and shares are approximate.", "A shell's centre is the mean energy of the middle 80% of its filled states, over all its element's atoms, and its marks are the means around their 10% and 90% points. Its count includes its share of the bonds, so a formally empty shell has one too.", "Energies are from the Fermi level, and states are counted down to −12 eV, or −17 for Ba 5p, As 4s and As 4p. A shell may have gaps between its marks, so its centre is a mean and needn't be a level. Weight in a distant band can pull a mark far out, and the centre too.", "Densities of states are of both spins, and are converged to about 5%, except beside narrow peaks and in dips. Those at the Fermi level are averaged over about 0.1 eV, so beside a steep edge they take in its tail.", "The rest of the states lies in shells that aren't named, such as most elements' outer s, or in no orbital, as between the atoms. Most metals' empty p shells aren't projected on, so their neighbours' counts and shares take in part of that weight.", "The empty d shell of Ba is projected on for the shares, and not for the counts.", "The d shell of Ba is wide enough to take in part of the neighbours' states, so its weight at the Fermi level can be too high.", "These states are calculated without spin–orbit coupling, which would split Ba 5p."], "structure": {"cell": {"a": 4.098, "c": 11.968}, "sites": [["Ba", "2a", 0, 0, 0], ["Ni", "4d", 0, 0.5, 0.25], ["As", "4e", 0, 0, 0.3438]], "relaxed_in": "r²SCAN", "starting_structure": "a calculated one from the Materials Project"}, "values": {"filled_shells": {"Ba 5p": {"electrons_per_atom": 6.0, "centre_eV": -13.87, "lower_mark_eV": -14.3, "upper_mark_eV": -12.9}, "Ni 3d": {"electrons_per_atom": 8.9, "centre_eV": -2.14, "lower_mark_eV": -3.9, "upper_mark_eV": -0.8}, "As 4s": {"electrons_per_atom": 1.7, "centre_eV": -11.54, "lower_mark_eV": -12.8, "upper_mark_eV": -8.1}, "As 4p": {"electrons_per_atom": 4.1, "centre_eV": -3.71, "lower_mark_eV": -5.4, "upper_mark_eV": -0.8}}, "states_at_the_fermi_level_per_eV_per_atom": 0.7, "mean_states_per_eV_per_atom_in_ranges_from_the_fermi_level": {"−1.5 to 0 eV": 0.74, "−0.3 to 0 eV": 0.74, "0 to 0.3 eV": 0.7, "0 to 1.5 eV": 0.48}, "shares_at_the_fermi_level_percent": {"Ni 3d": 47, "As 4p": 31, "Ba 5d": 15, "As 4s": 2, "the rest": 5}, "states_at_the_fermi_level_per_eV_per_atom_of_its_element": {"Ba 5d": 0.53, "Ni 3d": 0.81, "As 4s": 0.029, "As 4p": 0.54}}, "ground_state": {"method": "r²SCAN", "program": "our DFT code", "energy_above_hull_meV_per_atom": 0, "magnetic_order": "none"}, "notes_on_the_results": {"notes": ["Within 1.5 eV of the Fermi level the density of states, per eV and atom and averaged over about 0.1 eV, is highest (1.43) at the lower end of that range. Within 1.5 eV of the Fermi level it is lowest (0.27) at +1.35 eV."]}, "run_times": {"this_property": ["Our DFT code, r²SCAN single point with density of states, 2 runs (5 atoms, 9×9×9 k-mesh, 17×17×17 k-mesh for the density of states): 41 to 42 s each on 4 vCPUs (AMD EPYC).", "Of these, the runs added for the analysis of the shells (methods run: r²SCAN) used 2.7 vCPU-minutes.", "Of these, the runs added for the analysis of the Fermi level (methods run: r²SCAN) used 2.8 vCPU-minutes.", "A calculation may also rest on runs that weren't added for it."]}}